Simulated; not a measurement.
{"formula": "La5Ti4O15", "space_group": "P2_1/c", "property": "pair of antisites", "of": {"defect": "La and Ti on each other's sites", "charge": 0}, "method": {"name": "r²SCAN+U (U = 1.4 eV on Ti) supercell, relaxed in a fixed cell", "program": "dft", "known_error": "It wasn't checked against measurement; in our tests larger cells changed it by up to 0.52 eV, and may change it by more where the two atoms aren't neighbours or leave their sites."}, "notes": ["Only the neutral defect was calculated, though in a crystal with a gap a charged one may cost less.", "An element's sites are numbered in the order in which the structure lists them.", "The remaining notes are on the crystal's structure and ground state.", "A real form can lie above another if it is made at high pressure or temperature. DFT can also misrank two forms, as r²SCAN puts rutile above anatase, and hcp Co above bcc.", "r²SCAN+U can choose the wrong magnetic order, or give one to a crystal that really has none.", "A U can give moments to a compound with one d electron that really has none, as it does the metal SrVO₃, and VO₂, whose ions really pair."], "caution": "Some of these results are doubtful; see the notes after them.", "structure": {"cell": {"a": 9.61, "b": 5.522, "c": 22.304, "beta": 90.04}, "sites": [["La", "4e", 0.071, 0.2466, 0.2897], ["La", "4e", 0.0865, 0.2469, 0.6089], ["La", "4e", 0.2501, 0.7402, 0.4975], ["La", "4e", 0.4045, 0.2453, 0.7172], ["La", "4e", 0.4182, 0.2458, 0.3918], ["Ti", "4e", 0.0825, 0.249, 0.4485], ["Ti", "4e", 0.2504, 0.7457, 0.342], ["Ti", "4e", 0.2532, 0.7461, 0.6581], ["Ti", "4e", 0.4177, 0.2484, 0.051], ["O", "2a", 0, 0, 0], ["O", "2b", 0.5, 0, 0], ["O", "2c", 0, 0, 0.5], ["O", "2d", 0.5, 0, 0.5], ["O", "4e", 0.0774, 0.7073, 0.8025], ["O", "4e", 0.0855, 0.7188, 0.1024], ["O", "4e", 0.1429, 0.5432, 0.4032], ["O", "4e", 0.1571, 0.0066, 0.197], ["O", "4e", 0.1785, 0.0094, 0.6994], ["O", "4e", 0.1828, 0.032, 0.3958], ["O", "4e", 0.2508, 0.2492, 0.4994], ["O", "4e", 0.3005, 0.0503, 0.8063], ["O", "4e", 0.3171, 0.5173, 0.5933], ["O", "4e", 0.3522, 0.0102, 0.6069], ["O", "4e", 0.369, 0.5329, 0.805], ["O", "4e", 0.4036, 0.7052, 0.4035], ["O", "4e", 0.4259, 0.6922, 0.696]], "relaxed_in": "r²SCAN+U (U = 1.4 eV on Ti)", "starting_structure": "a measured one from the Crystallography Open Database"}, "values": {"energy_to_exchange_two_nearby_atoms_eV": null}, "ground_state": {"method": "r²SCAN+U", "program": "dft", "energy_above_hull_meV_per_atom": 43, "magnetic_order": "ferromagnetic", "kind_of_order_is_decided_in_this_method": false}, "notes_on_the_results": {"notes": ["Those differ slightly, which adds to the error of any difference between the runs, and can by itself fail a check.", "Its energy isn't settled. Of the 130 atoms over 5.1 Å away, it moves 29 by more than the 0.5 Å that is allowed. The largest such move is O's 0.88 Å, so the supercell may be too small for it, or the crystal unstable. The crystal itself has a lower form, into which the defect lets it relax. With both atoms back on their own sites, the supercell of 192 atoms relaxes to 35 meV per atom under the crystal, or 6.63 eV in all. There O has moved furthest, by 0.87 Å, and to within 0.1 Å the space group is Pc. It changes how the orbitals are filled over 5.1 Å away, so the supercell has left the crystal's state. In a supercell of 192 atoms that repeats every 11.0 Å, the calculation gave 2.70 eV for the exchange of La1–Ti2 (3.45 Å). The swap is set against the supercell relaxed without it, which lies 6.63 eV under the undistorted crystal. A lone swap's energy in this crystal may be very different, so nothing here counts as a value. A learned potential (PET-OMat) finds the crystal itself ready to distort, as DFT does, so DFT started from the undistorted crystal. Other minima weren't looked for, and one may be lower.", "The remaining notes are on the crystal's structure and ground state.", "The crystal's relaxation began in space group P-3c1 with 48 atoms in the primitive cell, and didn't keep that symmetry.", "Another structure of this formula, one built by analogy with a form of BaLa₄Ti₄O₁₅, in space group P2_1/c too but with its atoms arranged differently, lies 37 meV per atom below the crystal."]}, "run_times": {"this_property": ["Choice of a supercell: 1 s on 16 vCPUs (AMD EPYC).", "The learned potential PET-OMat, relaxations of a supercell with an antisite pair (192 atoms, 34 defect positions): 7.5 min on 16 vCPUs (AMD EPYC).", "r²SCAN+U relaxation in a fixed cell, 37 runs (192 atoms, 4 k-points, spin-polarised): from 21 min (20 steps) to 2.4 h (34 steps) on 16 vCPUs, summing to 35 h.", "r²SCAN+U single point, 33 runs (spin-polarised): from 64 s (96 atoms, 8 k-points) to 38 min (192 atoms, 16 k-points) on 16 vCPUs, summing to 6.1 h.", "r²SCAN+U single point (192 atoms, 4 k-points, spin-polarised): 7.1 min on 32 vCPUs (Intel Xeon).", "r²SCAN+U single point, 7 runs (192 atoms, 4 k-points, spin-polarised): 6.1 to 19 min each on 32 vCPUs, summing to 87 min.", "Together these used 717 vCPU-hours.", "Its runs, timed or not, include those on the perfect crystal."]}}